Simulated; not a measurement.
{"formula": "Sr2MgSnO5", "space_group": "Cmc2_1", "property": "piezoelectric response", "method": {"name": "r²SCAN, from the Berry phases and stresses of strained cells, the Born charges and the vibrations at Γ, at 0 K", "program": "dft", "known_error": "In our tests of r²SCAN on three crystals like wurtzite, d₃₃ was 2 to 20% from the measured one, and a soft crystal's coefficients, or those whose electrons' and atoms' parts largely cancel, can be much further off."}, "notes": ["The coefficients are the independent ones of one domain, in Voigt's notation, with x along a and y in the plane of a and b. e is for a held strain, and d for a free crystal. Both change sign in the inverted crystal.", "The values leave out spin–orbit coupling.", "The remaining notes are on the crystal's structure and ground state.", "The gap in r²SCAN is typically 20 to 30% too narrow, by our tests."], "structure": {"cell": {"a": 3.326, "b": 13.493, "c": 11.055}, "sites": [["Sr", "4a", 0, 0.0913, 0], ["Sr", "4a", 0, 0.1382, 0.3762], ["Mg", "4a", 0, 0.4681, 0.2242], ["Sn", "4a", 0, 0.2161, 0.6567], ["O", "4a", 0, 0.064, 0.6375], ["O", "4a", 0, 0.2747, 0.0297], ["O", "4a", 0, 0.3069, 0.2744], ["O", "4a", 0, 0.3667, 0.6795], ["O", "4a", 0, 0.4945, 0.8922]], "relaxed_in": "r²SCAN", "starting_structure": "a calculated one from the Alexandria database"}, "values": {"largest_longitudinal_e_C_per_m2": 1.2, "largest_longitudinal_d_pC_per_N": 22.8, "largest_shear_d_pC_per_N": 21.2, "size_of_hydrostatic_d_pC_per_N": 17.2, "largest_longitudinal_g_mV_m_per_N": 173, "largest_thickness_coupling_k2_percent": 16.7, "largest_shear_thickness_coupling_k2_percent": 10.7, "largest_clamped_film_e31f_C_per_m2": 0.75, "largest_harvesting_figure_GPa": 4.5, "e_C_per_m2": {"e15": 0.15, "e24": 0.12, "e31": 0.29, "e32": 0.48, "e33": 1.2}, "d_pC_per_N": {"d15": 4.1, "d24": 1.8, "d31": -0.5, "d32": -5.1, "d33": 22.8}, "elastic_constants_GPa": {"C11": 216, "C12": 42.1, "C13": 27.2, "C22": 176, "C23": 61.5, "C33": 67.1, "C44": 67.2, "C55": 37.2, "C66": 67.8}}, "ground_state": {"method": "r²SCAN", "program": "dft", "energy_above_hull_meV_per_atom": 108, "magnetic_order": "none"}, "notes_on_the_results": {"notes": ["The longitudinal e is largest in size along c, at +1.20 C/m². Of that, +0.02 comes from the electrons with the atoms held, and +1.18 from the atoms' shifts, to which the vibration at 61 cm⁻¹ (64% Sr, 19% Mg and 12% Sn, by kinetic energy) gives +0.64.", "A plate's most nearly longitudinal thickness vibration has a coupling k² of up to 16.7%, with the plate's normal along c. Along it, the static permittivity with the cell held is 12.1, and the stiffness against stretching is 67 GPa. A shear thickness vibration's k² is up to 10.7%, with the normal along (x, y, z) = (0.00, 0.41, 0.91). Its motion is along (x, y, z) = (0.00, −0.67, 0.74), with an e of 0.60 C/m² in size and a stiffness at zero field of 27.2 GPa. The static permittivity along that normal is 12.5.", "In a film that its substrate holds in the plane, the transverse coefficient e₃₁,f, which is the charge on its faces for a stretch in the plane, is up to 0.75 C/m² in size, with the film's normal along (x, y, z) = (0.00, 0.73, 0.69). With that normal, e₃₁,f is +0.75 C/m² for a stretch along (x, y, z) = (0.00, −0.69, 0.73), against +0.09 for one across that. Of the +0.75, +0.03 comes from the electrons with the atoms held, and +0.72 from the atoms' shifts, to which the vibration at 61 cm⁻¹ (64% Sr, 19% Mg and 12% Sn, by kinetic energy) gives +0.44. The harvesting figure e₃₁,f²/ε is up to 4.5 GPa, with the normal along (x, y, z) = (0.00, 0.73, 0.68), where the film's relative permittivity is 14.1.", "In size, the largest longitudinal d is 22.8 pC/N, along c. The largest voltage coefficient g of a plate with electrodes on its faces, which is d over the free crystal's permittivity, both along its normal, is 173 mV m/N, along c. The largest shear coefficient of any cut is 21.2 pC/N in size, with the field along (x, y, z) = (0.00, 0.59, 0.81), and the shear in a plane that contains the field. The hydrostatic coefficient, which is the polarisation that an equal pressure on all sides gives, is 17.2 pC/N in size. For a field along the polar axis, in whichever sense gives the larger result, the least of the three principal strain coefficients is −5.1 pC/N."]}, "run_times": {"this_property": ["r²SCAN DFPT Γ-point phonons, permittivity and Born charges with their ground state (18 atoms, 80 k-points, further k-points of its own for the field's response): 90 s on 16 vCPUs (Intel Xeon).", "r²SCAN single point with Berry-phase polarisation (18 atoms, 192 k-points): 65 s on 4 vCPUs (Intel Xeon).", "r²SCAN single point with Berry-phase polarisation, 6 runs (18 atoms, 192 k-points): 8 to 26 s each on 16 vCPUs, summing to 2.0 min.", "Together these used 61 vCPU-minutes."]}}